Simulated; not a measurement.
{"formula": "Ag2PuBr6", "space_group": "P2_1/c", "property": "magnetic ordering temperature, exchange couplings and magnons", "method": {"name": "r²SCAN+rVV10 fit to collinear orders' energies, with a classical Monte Carlo", "program": "The DFT code and UppASD 6.0.2", "known_error": "Our tests had too few crystals with such spins to give its error."}, "notes": ["The couplings are from the energies of collinear orders, with the relaxed crystal held. 13 runs were made, in cells of up to 36 atoms. The k-meshes have 18 to 36 points.", "The Curie–Weiss temperature is much rougher than an ordering temperature, and can have the wrong sign where couplings compete.", "With the same couplings, quantum spins S would have mean-field and Curie–Weiss temperatures (S + 1)/S times as large as these classical ones.", "The remaining notes are on the crystal's structure and ground state.", "A partly filled 5f shell has several states in r²SCAN, and a calculation can end in one that is up to 0.1 eV per atom above the lowest, with another gap and another ranking of the magnetic orders.", "r²SCAN puts the filled 5f levels of plutonium too high and the empty ones too low, so the real gap may be much wider than r²SCAN's, as it was by 1.5 to 2 eV in our tests of three dioxides.", "The ground state's two gaps alone don't show whether spin–orbit coupling has inverted the bands.", "r²SCAN+rVV10 can choose the wrong magnetic order, or give one to a crystal that really has none."], "caution": "Some of these results are doubtful; see the notes after them.", "structure": {"cell": {"a": 6.619, "b": 7.371, "c": 12.543, "beta": 122.51}, "sites": [["Ag", "4e", 0.3189, 0.1326, 0.8363], ["Pu", "2a", 0, 0, 0], ["Br", "4e", 0.1001, 0.1732, 0.4329], ["Br", "4e", 0.2388, 0.7002, 0.4134], ["Br", "4e", 0.4061, 0.044, 0.2432]], "relaxed_in": "r²SCAN+rVV10", "starting_structure": "a calculated one from the Alexandria database"}, "values": {"curie_temperature_K": null}, "ground_state": {"method": "r²SCAN+rVV10", "program": "dft", "energy_above_hull_meV_per_atom": 19, "magnetic_order": "ferromagnetic"}, "notes_on_the_results": {"notes": ["Because of the f moments of Pu, none of the figures below is given as a value.", "They are fitted to E = −Σ J e·e over pairs of unit vectors, so a positive J favours parallel spins. There are 4 couplings, out to 7.4 Å, which take in those of longer bonds. The fit misses the energies by 0.07 meV per spin, where those energies span 3.1 meV per spin. So large a misfit could hide weak couplings that matter, so the results are rough. The spins are Pu 4.0 μB, by the orders' net moments. Spin–orbit coupling is left out, and the functional describes the f moments of Pu badly, so what follows may be far from the truth.", "The chief couplings in meV, each with the first atom's number of such neighbours: Pu–Pu +0.30 (2 at 6.62 Å), +0.20 (4 at 7.22 Å), +0.46 (4 at 7.27 Å), +0.55 (2 at 7.37 Å).", "All of one atom's couplings add up to: Pu +4.37 meV.", "In the model this order is stable against every small turn, so no spiral, canting or other order lies lower.", "In a classical Monte Carlo (UppASD) it orders at 13 K, against 17 K in mean field. The Curie–Weiss temperature is +17 K for these classical spins.", "Magnons, by UppASD's linear spin-wave theory without anisotropy: their band is 3.1 meV wide, and the stiffness D of ħω = Dq² is 18 meV Å², the geometric mean of three principal values that run from 11 to 24. That is an exchange stiffness A of 0.11 pJ/m.", "The remaining notes are on the crystal's structure and ground state.", "The crystal's relaxation moved far from the starting structure.", "The crystal's strongest bonds, judged by their lengths, formed chains before its relaxation, and now form a three-dimensional network.", "The ground state's moments on plutonium are the spins alone, without the orbital moments that spin–orbit coupling brings. The real moments on plutonium, and their order, may be quite different, or they may vanish."]}, "run_times": {"this_property": ["r²SCAN+rVV10 single point, 13 runs (spin-polarised): from 3.4 min (18 atoms, 36 k-points) to 31 min (36 atoms, 24 k-points) on 16 vCPUs, summing to 3.5 h.", "UppASD, classical Heisenberg Monte Carlo temperature scan with the model's ground state and spin waves (2 spins and 12 couplings per cell, supercells of some thousands of spins): 24 s on 16 vCPUs (AMD EPYC).", "Together these used 57 vCPU-hours."]}}